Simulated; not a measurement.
{"formula": "SrCuRuO6", "space_group": "C2", "property": "magnetic ground state among collinear orders", "method": {"name": "r²SCAN+U (U = 3 eV on Cu)", "program": "dft", "known_error": "It can choose the wrong order, or give one to a crystal that really has none, and on three antiferromagnets of divalent Cu in our tests, r²SCAN with a U made the strongest coupling 1.3 to 1.9 times the measured one. Its competing phases and elements may have used any of our builds. Put on one zero, their energies agreed within 0.13 meV per atom in nine of ten, but about one magnetic run in fifty ended in another state."}, "notes": ["The moments are spins alone, and a site's is that within a sphere whose radius is about 0.4 of its atom's shortest bond. That holds only a third to three quarters of a 4d or 5d ion's spin.", "A label such as O1 counts that element's sites, in the structure's order."], "caution": "Some of these results are doubtful; see the notes after them.", "structure": {"cell": {"a": 5.41, "b": 8.54, "c": 5.232, "beta": 95.14}, "sites": [["Sr", "2a", 0, 0, 0], ["Cu", "2b", 0, 0.6959, 0.5], ["Ru", "2b", 0, 0.3522, 0.5], ["O", "4c", 0.1151, 0.5373, 0.7024], ["O", "4c", 0.1563, 0.2463, 0.7518], ["O", "4c", 0.1942, 0.8499, 0.6662]], "relaxed_in": "r²SCAN+U (U = 3 eV on Cu)", "starting_structure": "a calculated one from the Alexandria database"}, "values": {"magnetic_order": "ferromagnetic", "kind_of_order_is_decided_in_this_method": false, "net_moment_μB_per_formula_unit": 1.0, "magnetisation_T": 0.097, "site_moments_μB": {"Ru": 0.4, "O1": 0.07, "O3": 0.06}, "list_of_orders": [{"order": "parallel spins", "energy_meV_per_magnetic_atom": 0}, {"order": "spins opposed in none of the Ru–Ru pairs at 5.05 Å and all at 5.23 Å", "energy_meV_per_magnetic_atom": 0.4}, {"order": "spins opposed in half of the Ru–Ru pairs at 5.05 Å and none at 5.23 Å", "energy_meV_per_magnetic_atom": 2.9}, {"order": "spins opposed in half of the Ru–Ru pairs at 5.05 Å and half at 5.23 Å", "energy_meV_per_magnetic_atom": 3.2}, {"order": "spins opposed in all of the Ru–Ru pairs at 5.05 Å and all at 5.23 Å", "energy_meV_per_magnetic_atom": 4.2}]}, "ground_state": {"method": "r²SCAN+U", "program": "dft", "energy_above_hull_meV_per_atom": 113}, "notes_on_the_results": {"notes": ["By their coarse meshes of k-points, the list's energies can be several meV off.", "The magnetic order is undecided, since the lowest states are too close to rank with confidence. One of them has opposed spins and no net moment, and the values are for another.", "This is the lowest state found from 12 collinear starts. The list's distances and energies, per Ru, are from rougher runs with fewer k-points, on the structure relaxed from parallel spins. With the full k-points, and relaxed only where that promised a gain, the best other state lies 0.5 meV per Ru higher. The gap depends on the order: in r²SCAN+U and on the same k-points, another state, with opposed spins and no net moment, has a gap of 0.31 eV. The list leaves out further states, from +3.5 up.", "The crystal has moments on Ru, which has no U, and in our tests on such compounds so narrow a gap in r²SCAN+U was typically a seventh of HSE06's.", "The ground state leaves out spin–orbit coupling, which is strong on Ru, and can change or remove the moments, and with them the order and any gap."]}}